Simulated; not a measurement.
{"formula": "TlGaF4", "space_group": "C2/c", "property": "band gap", "method": {"name": "HSE06, without phonons or spin–orbit coupling, but for the values that name the coupling", "program": "dft"}, "notes": ["The change that spin–orbit coupling makes to the gap is from HSE06 made self-consistent with it.", "In our tests on five halides of Tl or Pb, HSE06's gap with the coupling was 0.4 to 1.0 eV narrower than the measured one.", "Coordinates of k are in the reciprocal axes of the conventional cell."], "values": {"band_gap_eV": 5.33, "gap_type": "direct", "valence_top_at": "zone-boundary point k = (1, 0, 0)", "conduction_bottom_at": "zone-boundary point k = (1, 0, 0)", "least_direct_gap_eV": 5.33, "band_gap_with_spin_orbit_eV": 5.22, "least_direct_gap_with_spin_orbit_eV": 5.22}, "structure": {"cell": {"a": 13.716, "b": 5.214, "c": 5.244, "beta": 112.25}, "sites": [["Tl", "4e", 0, 0.2353, 0.25], ["Ga", "4c", 0.25, 0.25, 0], ["F", "8f", 0.1094, 0.3322, 0.8428], ["F", "8f", 0.22, 0.0548, 0.2732]], "relaxed_in": "r²SCAN", "starting_structure": "a calculated one, made by putting other elements into a structure from the Materials Project or the Crystallography Open Database and relaxing it with the learned potential PET-OMat"}, "ground_state": {"method": "r²SCAN", "program": "dft", "energy_above_hull_meV_per_atom": 0, "band_gap_eV": 4.71, "band_gap_with_spin_orbit_eV": 4.59, "magnetic_order": "none"}, "notes_on_the_results": {"on_the_method": {"known_error": "In our tests on ten ionic halides to which it gave 4 to 6 eV, HSE06 was 1.1 to 2.6 eV narrower than the measured band gap."}}, "run_times": {"this_property": ["HSE06 single point with band energies, 2 runs (12 atoms): 12 s (32 k-points, bands at 4 k-points) and 16 s (30 k-points, bands at 2 k-points) on 16 vCPUs (AMD EPYC).", "HSE06+SOC single point with band energies (12 atoms, 30 k-points, bands at 2 k-points): 57 s on 16 vCPUs (AMD EPYC).", "Together these used 23 vCPU-minutes."]}}